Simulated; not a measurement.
{"formula": "MgGeN2", "space_group": "I-42d", "property": "band gap under pressure", "method": {"name": "r²SCAN, from cells of slightly less and more volume with the shape and atoms relaxed, at 0 K", "program": "dft", "known_error": "In our tests of r²SCAN on nine mostly stiff crystals without moments, the gap's dE/d ln V was on average 1.0 eV from the measured one and its dE/dP 7 meV per GPa, though a soft crystal's error per GPa can be many times that."}, "notes": ["The remaining notes are on the crystal's structure and ground state.", "The gap in r²SCAN is typically 20 to 30% too narrow, by our tests."], "structure": {"cell": {"a": 4.681, "c": 8.56}, "sites": [["Mg", "4a", 0, 0, 0], ["Ge", "4b", 0, 0, 0.5], ["N", "8d", 0.2889, 0.25, 0.125]], "relaxed_in": "r²SCAN", "starting_structure": "a calculated one from the Alexandria database"}, "values": {"gap_slope_with_pressure_meV_per_GPa": 42.9, "gap_slope_with_log_volume_eV": -7.01, "least_direct_gap_slope_with_log_volume_eV": -7.01, "hydrostatic_bulk_modulus_GPa": 163}, "ground_state": {"method": "r²SCAN", "program": "dft", "energy_above_hull_meV_per_atom": 27, "band_gap_eV": 3.19, "magnetic_order": "none"}, "notes_on_the_results": {"notes": ["With 2% less and more volume (steps of 0.02 in ln V), and the shape and atoms relaxed, the pressure changes by +3.40 and −3.13 GPa, which is a bulk modulus of 163 GPa. Each 1% of volume changes a by 0.28% and c by 0.43%.", "The r²SCAN gap changes by +141 meV when squeezed and by −139 meV when stretched, so dE/d ln V is −7.01 eV and dE/dP is 42.9 meV per GPa.", "The gap stays direct, so the least direct gap has nearly the same slope.", "The remaining notes are on the crystal's structure and ground state.", "The crystal lies 27 meV per atom above another structure of this formula, one from the Materials Project in space group Pna2_1."]}, "run_times": {"this_property": ["r²SCAN relaxation in a fixed cell, 7 runs (8 atoms, 432 k-points): from 13 s (1 step) to 50 s (3 steps) on 4 vCPUs, summing to 2.6 min.", "r²SCAN single point with band energies, 3 runs (8 atoms, 5×5×5 k-mesh, bands at 39 k-points): 4 to 7 s each on 4 vCPUs, summing to 15 s.", "Together these used 12 vCPU-minutes."]}}